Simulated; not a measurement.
{"formula": "NdNiSn", "space_group": "Pnma", "property": "phonon-limited electrical resistivity", "method": {"name": "Harmonic phonons and their coupling to the electrons by linear response in r²SCAN, without spin–orbit coupling, and then the Boltzmann equation, whose result our own script scales to the converged plasma energy", "program": "our DFT code", "known_error": "In our tests it gave 0.35 to 1.6 times the measured resistivities of 37 compounds, and typically 0.85 times, but no crystal in those tests has 4f moments."}, "notes": ["The mesh of phonons stands for a supercell 12 Å wide. The electrons' smearing of 0.4 eV, with which the phonons were calculated, can hide a weak charge-density wave. For the sums over the Fermi surface, the phonons and their coupling were interpolated onto a much denser mesh.", "The resistivity that is given without an axis is the inverse of the conductivity's mean over directions, the mean free path is a mean too, and the plasma energy a root mean square.", "Spin fluctuations are left out, and if they are strong here they would add to the resistivity. The 4f moments of Nd, which would scatter the carriers too, are left out.", "In our tests on 20 superconductors, λ in r²SCAN was typically 1.5 times the value inferred from experiment.", "The remaining notes are on the crystal's structure and ground state.", "Nd is calculated as trivalent, with its 4f electrons held in the core, so their moment and levels are left out. Its PAW file is pslibrary's, regenerated with an added f projector that was set by agreement with VASP.", "The ground state's values with spin–orbit coupling are our DFT code's without it, plus the changes that VASP finds in r²SCAN, since our DFT code can't add it with our PAW files that hold 4f electrons in the core."], "caution": "Some of these results are doubtful; see the notes after them.", "values": {"resistivity_300K_microohm_cm": 78, "resistivity_by_axis_300K_microohm_cm": {"a": 100, "b": 56, "c": 96}, "resistivity_rise_300K_percent_per_K": 0.35, "resistivity_77K_microohm_cm": 15, "resistivity_of_8nm_wire_along_best_of_three_axes_300K_microohm_cm": 68, "current_weighted_mean_free_path_300K_nm": 3.0, "drude_lifetime_300K_fs": 7.7, "electronic_thermal_conductivity_by_wiedemann_franz_300K_W_per_m_K": 9.4, "plasma_energy_eV": 2.8, "plasma_energy_by_axis_eV": {"a": 2.5, "b": 3.4, "c": 2.5}, "root_mean_square_fermi_speed_1e6_m_per_s": 0.29, "states_of_both_spins_at_fermi_level_per_eV_per_atom": 0.82, "electron_phonon_coupling_lambda": 0.53, "transport_electron_phonon_coupling": 0.55, "phonon_energy_below_which_half_of_the_transport_coupling_lies_meV": 11, "phonon_energy_below_which_half_of_the_resistivity_at_77K_lies_meV": 10}, "structure": {"cell": {"a": 7.492, "b": 4.571, "c": 7.597}, "sites": [["Nd", "4c", -0.021, 0.25, 0.1968], ["Ni", "4c", 0.1875, 0.25, 0.5824], ["Sn", "4c", 0.3153, 0.25, 0.9089]], "relaxed_in": "r²SCAN", "starting_structure": "a measured one from the Crystallography Open Database"}, "ground_state": {"method": "r²SCAN", "program": "our DFT code", "energy_above_hull_meV_per_atom": 0, "magnetic_order_without_4f_moments": "none"}, "notes_on_the_results": {"notes": ["In μΩ cm, the resistivity is 1207 times the transport coupling, λ_tr, over the square of the plasma energy in eV, times 0.98 for how fully 300 K excites the phonons, and times 0.97 for the rest: the current favours the states that scatter least, and the bands change within kT of the Fermi level. The rise with temperature and the value at 77 K are by Ziman's formula, which at 77 K lay 10 to 80% above the full Boltzmann equation in our tests.", "The mean free path is so short that a real crystal's resistivity would begin to saturate, below the value given. The wire is a square one along b, the best of three directions at right angles, whose walls scatter every electron diffusely. Wires in other directions may differ: in our two tests on cubic metals, they gave up to 7% more in NiAl, and about twice as much in ReO₃.", "The mean free path isn't scaled to the converged plasma energy, and its convergence with the mesh for the Fermi surface wasn't checked. With an eighth of the points on the mesh for the Fermi surface, the resistivity comes out 6% higher, and changes by up to 10% along single directions, and the wire's differs by 8%. That is usually mostly the coarser mesh's own error, and no error bar. The full mesh's density of states is within 3% of the converged one. The phonons' own mesh wasn't refined. At q = (0, 0, 0.5), q = (0, 0.5, 0.5), q = (0.5, 0, 0.5) and q = (0.5, 0.5, 0.5) in the reciprocal axes of the cell that is given, where a distortion would double the primitive cell, the phonons are merely interpolated, so an instability there could be missed.", "The remaining notes are on the crystal's structure and ground state.", "Learned potentials relaxed some other structures of this formula and put them higher, and DFT didn't calculate them, so one may still be lower."]}, "run_times": {"this_property": ["Our DFT code, r²SCAN single point, 2 runs (12 atoms): 6 s (45 k-points) and 34 s (350 k-points) on 4 vCPUs.", "Our DFT code, r²SCAN relaxation (12 atoms, 160 k-points, 3 steps): 34 s on 4 vCPUs (Intel Xeon Platinum 8488C).", "Our DFT code, r²SCAN DFPT electron–phonon coupling with its ground state, Boltzmann resistivity and Eliashberg equations (12 atoms, 216 k-points, 8-point q-mesh, 4,096-point fine k- and q-mesh): 75 min on 60 vCPUs (AMD EPYC).", "Together these used 75 vCPU-hours."]}}